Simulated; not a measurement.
{"material": "amorphous SiO₂/largely crystalline HfO₂ with an oxide layer of 75% Pa and 25% In", "family": "dipole layers between amorphous silica and largely crystalline hafnia", "design": {"dopant": "In", "codopant": "Pa", "share": 75}, "added_cations_1e14_per_cm2": {"In": 1.81, "Pa": 5.44}, "method": "Learned potentials made this structure. NEP89 quenched the two films, and PET-MAD relaxed them, and then, with every mass set to 25 u, melted the middle of the stack at 5000 K, held it at 3200 K for 4.5 ps, cooled it to 1400 K in 9 ps and then to 100 K, and relaxed it. r²SCAN at 500 eV (PAW, Γ point, dipole correction) then relaxed it for up to 12 steps, towards 0.12 eV/Å. Atoms tagged 0 stayed where the potentials put them, and those tagged 2 moved as one body. The undoped stacks' and crystalline oxides' values were calculated beforehand in the DFT code, with the same PAW files. A threshold shift is the vacuum step of a blank, which is the same stack with a layer of HfO₂, less this stack's.", "check_against_measurements": "This method missed its check: for six elements, differences between mean shifts were 0.32 V off, where 0.25 was allowed and predicting no change gives 0.44. That supports a large change's direction, and not its size. The other quantities are unchecked. No measured shift was compared for In. No measured shift was compared for Pa.", "limits": "There is no silicon channel, gate metal or fixed charge, and the layer was put at the interface by hand. The potentials have no explicit long-range electrostatics. PET-MAD's energies favour large dipoles more than r²SCAN's do, so it probably exaggerates differences between layers. The slab's free faces can set its gap. The melt's height is fixed by an assumed volume for each oxide, which the added thickness mostly repeats.", "note": "This is one small glass. Its step scatters from glass to glass by 0.6 to 1.2 V, depending on the layer, so only the mean of many is a prediction. A state's shares are as the DFT code divides it among the atoms, and another division would give other shares.", "zero_of_the_shifts": "The blank only adds HfO₂ to HfO₂, which should shift nothing, yet its vacuum step lies 0.26 ± 0.05 V from that of the stack with no layer, for an unknown cause. So the zero of these shifts is unsure by about that much, and those from the blank were mostly more negative than the measured ones. This layer's mean shift is negative from the blank and positive from the stack with no layer, so the calculation doesn't show which way it moves a threshold.", "threshold_shift_of_all_cells_V": {"mean": -0.176, "standard_error": 0.06, "cells": 127, "mean_from_the_stack_with_no_layer": 0.085}, "r2SCAN": {"vacuum_step_hafnia_less_silica_eV": -0.563, "slab_gap_eV": 2.612, "highest_filled_state_shares": {"Si": 0.0, "O": 0.95, "Hf": 0.05, "Pa": 0.0, "In": 0.0}, "lowest_empty_state_shares": {"Si": 0.0, "O": 0.1, "Hf": 0.0, "Pa": 0.9, "In": 0.0}, "threshold_shift_V": -0.685, "largest_force_left_eV_per_angstrom": 0.099, "dopants": {"In": {"effective_coordination_number": 4.5, "oxygen_bond_angstrom": 2.119, "share_of_its_oxygens_on_Si": 0.22, "share_of_its_oxygens_on_Hf": 0.44}, "Pa": {"effective_coordination_number": 5.47, "oxygen_bond_angstrom": 2.193, "share_of_its_oxygens_on_Si": 0.32, "share_of_its_oxygens_on_Hf": 0.61}}, "Si_O_Si_bridges": 40, "oxygens_on_one_Si": 16, "O_O_bonds": 0}, "structure_from_the_learned_potentials": {"cell_angstrom": [10.5, 10.5, 30.0], "elements": "Si O O O O O O Si O Si O O Si O Si Si O O O O O O O Si O Si Si Si O Si O O Si O Si O O O Si Si O O O O O O Si Si O O O O O O Si Si O O O O O Si Si O O O O Si O Si O Si Hf O O Hf O O Hf Hf Hf O O Hf O O Hf O O O O O O Hf Hf O O Hf O O O O O O O O Hf O O Hf O O Hf Hf O O Hf O O O O O O Hf O Hf O O O Hf O O O Hf Hf Hf Hf O O O O O Hf Hf O Pa Pa Pa Pa O O O In O O In Pa O O O Pa O O O O O O O O O", "tags": "11101010101011101001100101010110001111101001011000011100110100110100000121111222111222112121221211121112111222122122121122212111121221212121222211111111111111111111111111", "positions_angstrom": [[8.826, 3.924, 11.826], [2.463, 9.631, 14.11], [2.307, 4.778, 11.418], [4.388, 4.452, 6.31], [4.281, 6.627, 12.351], [7.135, 4.186, 6.243], [1.892, 0.382, 11.181], [8.097, 5.47, 6.619], [7.583, 9.631, 14.739], [2.338, 1.19, 6.054], [6.427, 1.248, 10.052], [5.652, 2.505, 7.688], [5.454, 6.251, 9.212], [8.52, 5.228, 10.81], [4.784, 2.964, 12.759], [0.326, 8.301, 8.68], [6.414, 6.633, 10.462], [5.387, 7.601, 8.288], [7.51, 8.94, 7.221], [7.644, 10.493, 12.131], [4.925, 4.33, 11.825], [2.685, 3.723, 8.022], [7.8, 0.941, 7.812], [0.963, 4.16, 10.748], [9.202, 10.196, 5.666], [7.145, 1.404, 11.502], [0.176, 9.542, 5.997], [3.763, 5.452, 11.363], [9.549, 5.746, 5.918], [3.389, 0.966, 11.147], [1.876, 4.498, 14.645], [5.148, 8.707, 6.026], [6.307, 1.23, 8.459], [0.181, 9.492, 7.611], [1.384, 9.357, 11.341], [2.357, 8.192, 11.83], [9.479, 7.55, 9.5], [3.992, 5.92, 9.829], [9.317, 5.903, 9.491], [5.132, 10.328, 6.282], [4.747, 9.926, 16.494], [1.743, 5.409, 6.082], [5.978, 4.854, 8.524], [4.32, 10.265, 11.685], [0.517, 6.892, 7.889], [3.502, 1.697, 9.675], [7.818, 5.89, 17.473], [0.481, 6.482, 6.315], [0.49, 7.967, 5.53], [2.345, 2.781, 5.597], [3.814, 0.568, 5.737], [1.262, 1.436, 13.841], [1.168, 8.929, 9.833], [10.434, 3.85, 11.966], [2.765, 4.144, 6.452], [6.256, 7.944, 6.957], [8.35, 2.471, 11.288], [5.996, 8.516, 12.852], [8.501, 5.274, 8.194], [3.477, 2.182, 12.239], [6.557, 0.323, 5.619], [7.849, 10.387, 6.55], [0.98, 10.354, 13.843], [9.732, 6.164, 15.37], [1.267, 0.123, 5.425], [1.172, 2.804, 9.864], [5.297, 0.058, 7.908], [2.272, 2.344, 8.768], [1.971, 1.234, 7.638], [5.749, 4.013, 7.134], [7.004, 6.656, 6.339], [7.409, 9.268, 13.18], [9.901, 2.465, 24.14], [4.029, 2.035, 17.143], [9.471, 2.879, 20.176], [4.143, 3.784, 18.349], [6.805, 9.424, 18.707], [3.503, 4.214, 24.566], [2.061, 7.713, 23.045], [4.652, 5.962, 24.133], [3.927, 8.626, 12.911], [5.832, 2.866, 18.942], [4.727, 7.854, 20.375], [9.9, 5.965, 24.148], [5.901, 5.963, 22.548], [5.943, 0.712, 24.514], [0.943, 2.425, 20.359], [1.501, 4.305, 20.898], [8.752, 7.716, 24.575], [1.282, 7.636, 16.119], [8.755, 0.721, 24.575], [0.283, 9.616, 12.529], [8.753, 4.213, 24.57], [4.65, 9.46, 24.138], [0.838, 9.364, 20.427], [0.651, 9.458, 22.563], [10.479, 9.974, 15.029], [5.948, 6.082, 20.429], [1.788, 0.62, 20.915], [0.694, 4.216, 24.513], [9.143, 9.06, 17.294], [6.686, 1.894, 15.789], [2.853, 2.628, 19.414], [3.179, 9.461, 22.751], [1.992, 7.714, 20.95], [1.466, 6.323, 18.656], [2.82, 8.962, 16.129], [8.43, 2.466, 22.751], [0.695, 0.715, 24.513], [7.316, 7.715, 23.041], [10.458, 4.314, 18.364], [3.503, 7.713, 24.565], [9.902, 9.464, 24.15], [5.257, 6.797, 16.138], [8.43, 9.467, 22.764], [3.175, 5.963, 22.75], [8.561, 8.484, 19.154], [0.658, 2.464, 22.557], [4.16, 5.461, 19.602], [7.95, 1.607, 18.275], [0.649, 5.968, 22.561], [3.182, 2.462, 22.756], [5.944, 4.22, 24.513], [7.453, 2.491, 20.11], [3.504, 0.711, 24.569], [5.772, 9.6, 20.405], [9.59, 9.984, 19.84], [4.562, 0.206, 19.282], [7.909, 4.401, 13.073], [7.318, 0.716, 23.047], [6.68, 6.03, 18.618], [8.428, 5.966, 22.76], [5.943, 7.709, 24.509], [3.102, 7.326, 19.28], [7.314, 4.216, 23.041], [2.748, 0.819, 18.396], [4.65, 2.463, 24.146], [7.153, 4.398, 20.896], [5.904, 2.469, 22.563], [0.307, 3.022, 16.041], [0.694, 7.715, 24.523], [5.904, 9.459, 22.556], [2.065, 4.213, 23.04], [2.067, 0.712, 23.042], [0.277, 5.22, 9.742], [2.291, 2.611, 15.293], [6.05, 0.747, 17.322], [6.756, 6.274, 12.505], [10.499, 5.599, 20.035], [5.027, 4.915, 16.699], [8.345, 7.88, 13.056], [9.992, 7.58, 20.425], [9.682, 2.434, 17.633], [0.769, 1.405, 18.59], [2.217, 0.414, 16.455], [6.418, 3.871, 15.411], [9.271, 8.286, 15.452], [6.106, 5.809, 14.417], [9.118, 6.551, 18.226], [7.226, 7.778, 20.813], [0.879, 5.429, 16.442], [6.113, 2.086, 12.535], [4.088, 7.837, 14.848], [2.177, 9.249, 18.774], [7.967, 4.437, 16.801], [2.49, 4.231, 17.111], [4.579, 3.241, 14.328], [7.265, 7.073, 16.427], [7.047, 0.704, 20.929], [3.861, 7.541, 17.4]]}, "structure_after_r2SCAN": {"cell_angstrom": [10.5, 10.5, 30.0], "elements": "Si O O O O O O Si O Si O O Si O Si Si O O O O O O O Si O Si Si Si O Si O O Si O Si O O O Si Si O O O O O O Si Si O O O O O O Si Si O O O O O Si Si O O O O Si O Si O Si Hf O O Hf O O Hf Hf Hf O O Hf O O Hf O O O O O O Hf Hf O O Hf O O O O O O O O Hf O O Hf O O Hf Hf O O Hf O O O O O O Hf O Hf O O O Hf O O O Hf Hf Hf Hf O O O O O Hf Hf O Pa Pa Pa Pa O O O In O O In Pa O O O Pa O O O O O O O O O", "tags": "11101010101011101001100101010110001111101001011000011100110100110100000121111222111222112121221211121112111222122122121122212111121221212121222211111111111111111111111111", "positions_angstrom": [[8.819, 4.035, 11.845], [2.53, 9.972, 14.053], [2.31, 4.85, 11.434], [4.388, 4.452, 6.31], [4.289, 6.749, 12.322], [7.135, 4.186, 6.243], [1.934, 0.443, 11.11], [8.097, 5.47, 6.619], [7.748, 9.789, 14.57], [2.338, 1.19, 6.054], [6.416, 1.34, 10.043], [5.652, 2.505, 7.688], [5.453, 6.253, 9.212], [8.519, 5.32, 10.817], [4.799, 3.042, 12.73], [0.326, 8.301, 8.68], [6.4, 6.66, 10.459], [5.387, 7.601, 8.288], [7.51, 8.94, 7.221], [7.682, 10.572, 12.0], [4.956, 4.441, 11.844], [2.685, 3.723, 8.022], [7.8, 0.941, 7.812], [0.974, 4.202, 10.761], [9.202, 10.196, 5.666], [7.155, 1.507, 11.477], [0.176, 9.542, 5.997], [3.767, 5.534, 11.376], [9.549, 5.746, 5.918], [3.435, 1.016, 11.084], [2.002, 4.942, 14.726], [5.148, 8.707, 6.026], [6.307, 1.23, 8.459], [0.181, 9.492, 7.611], [1.352, 9.464, 11.382], [2.284, 8.302, 11.948], [9.453, 7.569, 9.455], [3.982, 5.95, 9.822], [9.316, 5.925, 9.478], [5.132, 10.328, 6.282], [4.718, 10.351, 16.516], [1.743, 5.409, 6.082], [5.978, 4.854, 8.524], [4.358, 10.312, 11.617], [0.517, 6.892, 7.889], [3.543, 1.713, 9.605], [7.654, 6.317, 17.502], [0.481, 6.482, 6.315], [0.49, 7.967, 5.53], [2.345, 2.781, 5.597], [3.814, 0.568, 5.737], [1.374, 1.794, 13.791], [1.075, 8.93, 9.892], [10.428, 3.943, 11.979], [2.765, 4.144, 6.452], [6.256, 7.944, 6.957], [8.343, 2.592, 11.279], [6.037, 8.606, 12.81], [8.501, 5.274, 8.194], [3.544, 2.257, 12.126], [6.557, 0.323, 5.619], [7.849, 10.387, 6.55], [1.047, 10.723, 13.814], [9.708, 6.529, 15.635], [1.267, 0.123, 5.425], [1.205, 2.835, 9.894], [5.297, 0.058, 7.908], [2.272, 2.344, 8.768], [1.971, 1.234, 7.638], [5.749, 4.013, 7.134], [7.004, 6.656, 6.339], [7.476, 9.35, 13.052], [9.748, 3.006, 24.086], [3.977, 2.449, 17.179], [9.436, 3.681, 20.182], [4.072, 4.229, 18.408], [6.75, 9.992, 18.686], [3.35, 4.755, 24.512], [1.907, 8.254, 22.991], [4.498, 6.503, 24.079], [3.943, 8.753, 12.893], [5.773, 3.265, 18.921], [4.607, 8.376, 20.302], [9.746, 6.506, 24.094], [5.748, 6.504, 22.494], [5.79, 1.253, 24.46], [0.874, 2.966, 20.31], [1.408, 4.861, 20.822], [8.598, 8.257, 24.521], [1.248, 8.096, 15.963], [8.601, 1.262, 24.521], [0.301, 9.884, 12.572], [8.599, 4.754, 24.516], [4.497, 10.001, 24.084], [0.712, 9.858, 20.404], [0.497, 9.999, 22.509], [10.536, 10.396, 15.021], [5.822, 6.617, 20.354], [1.651, 1.138, 20.847], [0.541, 4.757, 24.459], [9.23, 9.224, 17.302], [6.705, 2.255, 15.836], [2.819, 3.075, 19.478], [3.025, 10.002, 22.697], [1.884, 8.216, 20.908], [1.314, 6.845, 18.61], [2.88, 9.417, 16.072], [8.277, 3.007, 22.697], [0.541, 1.256, 24.459], [7.163, 8.256, 22.987], [10.396, 4.916, 18.192], [3.35, 8.254, 24.511], [9.748, 10.005, 24.096], [5.245, 7.127, 16.218], [8.276, 10.008, 22.71], [3.022, 6.504, 22.696], [8.481, 9.018, 19.14], [0.504, 3.005, 22.503], [4.021, 5.937, 19.604], [7.975, 2.144, 18.331], [0.496, 6.509, 22.507], [3.028, 3.003, 22.702], [5.791, 4.761, 24.459], [7.434, 3.031, 20.086], [3.35, 1.252, 24.515], [5.68, 10.101, 20.386], [9.504, 10.546, 19.778], [4.462, 0.685, 19.26], [7.906, 4.54, 13.085], [7.164, 1.257, 22.993], [6.26, 6.562, 18.365], [8.275, 6.507, 22.706], [5.79, 8.25, 24.455], [2.977, 7.813, 19.256], [7.161, 4.757, 22.987], [2.614, 1.274, 18.408], [4.496, 3.004, 24.092], [6.996, 4.956, 20.799], [5.75, 3.01, 22.509], [0.326, 3.455, 15.936], [0.54, 8.256, 24.469], [5.751, 10.0, 22.502], [1.912, 4.754, 22.986], [1.913, 1.253, 22.988], [0.272, 5.232, 9.73], [2.299, 2.999, 15.328], [5.93, 1.266, 17.419], [6.768, 6.411, 12.501], [10.356, 6.097, 20.025], [4.868, 5.225, 16.613], [8.372, 7.96, 12.902], [9.913, 8.137, 20.392], [9.562, 3.09, 17.507], [0.678, 2.036, 18.512], [2.199, 0.854, 16.429], [6.315, 4.19, 15.417], [9.438, 8.637, 15.389], [6.095, 6.078, 14.42], [8.729, 6.879, 18.585], [7.087, 8.3, 20.745], [1.007, 5.874, 16.451], [6.135, 2.158, 12.546], [4.159, 8.188, 14.863], [2.084, 9.745, 18.758], [7.815, 4.819, 16.917], [2.431, 4.511, 17.168], [4.527, 3.377, 14.28], [7.286, 7.454, 16.351], [6.938, 1.246, 20.878], [3.739, 7.914, 17.357]]}, "run_times": ["melt and quench of 2 cells with the learned potential PET-MAD, 64 runs (170 atoms): 4,447 to 6,312 s each on 4 vCPUs (AMD EPYC).", "r²SCAN relaxation, 128 runs (170 atoms): 335 to 3,341 s each on 16 vCPUs (AMD EPYC, Intel Xeon).", "HSE06 single point, 4 runs (170 atoms): 583 to 734 s each on 16 vCPUs (AMD EPYC)."]}